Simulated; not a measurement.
{"formula": "BiTaO4", "space_group": "Pnna", "property": "Seebeck coefficient against doping and temperature", "of": {"carriers": "electrons"}, "method": {"name": "Boltzmann equation at a constant relaxation time, on HSE06's bands with spin–orbit coupling, as our own script fitted them to its levels and r²SCAN's", "program": "The DFT code and BoltzTraP2 26.3.1"}, "notes": ["BoltzTraP2 interpolated the bands from 145 k-points that symmetry leaves distinct, and misses further points near the edges by about 2 meV.", "Each mass is that of one parabolic band with as many electrons and the same conductivity or Seebeck coefficient.", "The values without an axis are for grains of all orientations side by side.", "While one sign of carrier conducts, the coefficient depends on how the relaxation time changes with energy, and not on its length. The second set of values has scattering in proportion to the density of states, which in doped crystals missed measurements by more, nearly always falling short, and sometimes had the wrong sign.", "The highest power factor is sought among the dopings of 10¹⁷ to 10²¹ per cm³ that give the coefficient the carriers' own sign, and leave the Fermi level within 0.5 eV of the gap.", "Doping only moves the Fermi level in the static crystal's bands, which is crude at 10²¹ per cm³. Phonon drag and polarons are left out, and whether the crystal can be so doped or so heated isn't calculated.", "The remaining notes are on the crystal's structure and ground state.", "With spin–orbit coupling a gap in r²SCAN is usually too narrow, so it needn't be nearer the real one than the gap without."], "caution": "Some of these results are doubtful; see the notes after them.", "values": {"net_doping_per_cm3": [1e+18, 1e+19, 1e+20, 1e+21], "seebeck_coefficient_microvolt_per_K": {"300 K": [-582, -384, -198, -70], "600 K": [-682, -484, -290, -116], "900 K": [-731, -533, -336, -148]}, "seebeck_coefficient_with_scattering_by_density_of_states_microvolt_per_K": {"300 K": [-525, -328, -137, -28], "600 K": [-611, -413, -219, -61], "900 K": [-667, -469, -273, -95]}, "seebeck_coefficient_by_axis_microvolt_per_K": {"a": {"300 K": [-640, -443, -252, -103], "600 K": [-736, -538, -341, -147], "900 K": [-768, -570, -371, -171]}, "b": {"300 K": [-583, -386, -203, -73], "600 K": [-689, -491, -297, -120], "900 K": [-736, -537, -340, -149]}, "c": {"300 K": [-565, -367, -176, -35], "600 K": [-646, -447, -252, -77], "900 K": [-697, -498, -302, -119]}}, "conductivity_over_relaxation_time_1e18_per_ohm_m_s": {"300 K": [0.019, 0.19, 1.8, 14], "600 K": [0.015, 0.15, 1.5, 12], "900 K": [0.012, 0.12, 1.2, 9.8]}, "conductivity_over_relaxation_time_by_axis_1e18_per_ohm_m_s": {"a": {"300 K": [0.0064, 0.065, 0.72, 9.8], "600 K": [0.0083, 0.083, 0.85, 9.1], "900 K": [0.0082, 0.082, 0.82, 8.0]}, "b": {"300 K": [0.024, 0.24, 2.4, 20], "600 K": [0.02, 0.2, 2.0, 17], "900 K": [0.017, 0.17, 1.6, 14]}, "c": {"300 K": [0.025, 0.25, 2.4, 12], "600 K": [0.016, 0.16, 1.5, 9.2], "900 K": [0.011, 0.11, 1.0, 7.3]}}, "fermi_level_above_the_conduction_band_bottom_eV": {"300 K": [-0.11, -0.05, 0.02, 0.14], "600 K": [-0.29, -0.17, -0.04, 0.12], "900 K": [-0.49, -0.31, -0.13, 0.08]}, "conductivity_mass_in_electron_masses": {"300 K": [1.5, 1.5, 1.6, 2.0], "600 K": [1.9, 1.9, 1.9, 2.4], "900 K": [2.4, 2.4, 2.4, 2.9]}, "seebeck_mass_in_electron_masses": {"300 K": [2.0, 2.0, 2.0, 2.4], "600 K": [2.2, 2.2, 2.2, 2.2], "900 K": [2.1, 2.1, 2.1, 2.0]}, "highest_power_factor_over_relaxation_time_1e10_W_per_m_K2_s": {"300 K": 8.5, "600 K": 18, "900 K": 22}, "doping_at_that_power_factor_per_cm3": {"300 K": 4e+20, "600 K": 5e+20, "900 K": 7e+20}, "seebeck_coefficient_at_that_power_factor_microvolt_per_K": {"300 K": -111, "600 K": -165, "900 K": -181}, "gap_of_these_bands_eV": 4.18}, "structure": {"cell": {"a": 5.66, "b": 11.801, "c": 4.985}, "sites": [["Bi", "4c", 0.25, 0, 0.2209], ["Ta", "4d", 0.6361, 0.25, 0.25], ["O", "8e", 0.0849, 0.0977, 0.9123], ["O", "8e", 0.1435, 0.6959, 0.0058]], "relaxed_in": "r²SCAN", "starting_structure": "a measured one from the Crystallography Open Database"}, "ground_state": {"method": "r²SCAN", "program": "dft", "energy_above_hull_meV_per_atom": 0, "magnetic_order": "none"}, "notes_on_the_results": {"notes": ["The bands are r²SCAN's, corrected by a fit to HSE06's own levels at 50 k-points. Near the edges the fit misses a point that is left out of it by about 10 meV, on average.", "The bands have a gap of 4.18 eV, against a gap of 3.27 eV in r²SCAN with spin–orbit coupling.", "Within 0.3 eV of their bottom, the conduction bands have minima at Γ (one valley) and at the zone-boundary point k = (0, 0.5, 0.5) (one valley, 0.10 eV higher). Here k is in the reciprocal axes of the conventional cell. Near the valence band's top the fit misses one of HSE06's own levels by 52 meV. Valleys with a barrier of under 15 meV between them count as one.", "The remaining notes are on the crystal's structure and ground state.", "Without spin–orbit coupling, a wide gap in r²SCAN of an oxide of Bi is typically within about 10% of the measured edge of absorption."], "on_the_method": {"known_error": "In our only tests with gaps over 1 eV in r²SCAN, on three oxides and TiCoSb, whose gaps reach 2.2 eV, it fell short of all 14 measured coefficients, typically by a third."}}, "run_times": {"this_property": ["r²SCAN+SOC single point with band energies, 6 runs (24 atoms, 24 k-points): from 16 s (bands at 4 k-points) to 79 s (bands at 58 k-points) on 16 vCPUs (AMD EPYC), summing to 4.2 min.", "Gaussian-process model of a hybrid's correction to the bands, 4 runs: 2 s each on 4 vCPUs (AMD EPYC), summing to 8 s.", "HSE06+SOC single point with band energies, 7 runs (24 atoms, 18 k-points, bands at 6 k-points, light settings): 1.8 to 2.5 min each on 32 vCPUs (AMD EPYC), summing to 14 min.", "BoltzTraP2, band interpolation and Boltzmann transport (24 atoms, 20 bands, 145 irreducible k-points): 6 s on 4 vCPUs (AMD EPYC).", "BoltzTraP2, band interpolation and search for valleys (24 atoms, 20 bands, 145 irreducible k-points): 2 s on 4 vCPUs (AMD EPYC).", "Together these used 8.8 vCPU-hours."]}}